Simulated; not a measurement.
{"formula": "AgF", "space_group": "Fm-3m", "property": "relaxed structure and ground state", "method": {"name": "BEEF-vdW", "program": "VASP 6.6.1", "in_general": "The crystal is relaxed with density functional theory in VASP, a plane-wave PAW code, using BEEF-vdW, a nonlocal van der Waals functional that was trained on molecules, solids and surfaces, with spin. DFT starts from a learned potential's guess (PET-MAD or PET-OMat) where that lies near the starting structure, and from the starting structure too where the guess goes far. A few collinear magnetic orders are tried wherever a moment survives, and the relaxation keeps the starting symmetry unless such an order lowers it. All this is at 0 K, for perfectly ordered crystals, without zero-point energy, spin–orbit coupling or a Hubbard U. VASP gives the energies, forces and stresses, and our own optimiser moves the atoms and the cell, with the stress corrected for the finite cutoff."}, "values": {"volume_Å3_per_atom": 16.59, "density_g_per_cm3": 6.35, "formation_energy_eV_per_atom": -1.101, "band_gap_eV": 0.12, "least_direct_gap_eV": 1.4, "magnetic_order": "none"}, "structure": {"cell": {"a": 5.101}, "sites": [["Ag", "4a", 0, 0, 0], ["F", "4b", 0.5, 0.5, 0.5]], "relaxed_in": "BEEF-vdW", "starting_structure": "a measured one from the Crystallography Open Database", "before_relaxation": {"space_group": "Fm-3m", "cell": {"a": 4.92}, "sites": [["Ag", "4a", 0, 0, 0], ["F", "4b", 0.5, 0.5, 0.5]]}}, "measured": ["Measured at an unlisted temperature: a = 4.920 Å (Wyckoff, Crystal Structures, volume 1, 1963; COD 9008598). The relaxed volume is 11.4% larger."], "notes_on_the_results": {"notes": ["Relaxed AgF: space group Fm-3m, 2 atoms in the primitive cell, 16.59 Å³ per atom, 6.35 g/cm³", "Neighbours: Ag has 6 F at 2.55 Å [AgF₆ octahedron]. F has 6 Ag at 2.55 Å. The shortest Ag–Ag distance is 3.61 Å.", "Formation energy: −1.101 eV per atom, from fcc Ag (space group Fm-3m) and F₂ molecules.", "Magnetism: no moments. No lower state came from starting with parallel or opposed spins.", "Band gap (BEEF-vdW): 0.12 eV, indirect, from L to Γ. The least direct gap is 1.40 eV, at Γ."]}, "run_times": {"this_calculation": ["VASP, BEEF-vdW single point, 4 runs: from 10 s (2 atoms, 6×6×6 k-mesh, light settings) to 30 s (4 atoms, 108 k-points, spin-polarised, light settings) on 16 vCPUs, summing to 88 s.", "The learned potential PET-OMat, finite-difference Hessian to precondition DFT's relaxation, 2 runs (2 atoms): 10 to 11 s each on 4 vCPUs (AMD EPYC).", "VASP, BEEF-vdW relaxation, 2 runs (2 atoms): 49 s (8×8×8 k-mesh, 3 steps) and 90 s (12×12×12 k-mesh, 4 steps) on 16 vCPUs (AMD EPYC).", "VASP, BEEF-vdW single point with band energies (2 atoms, 8×8×8 k-mesh, bands at 159 k-points): 32 s on 16 vCPUs (AMD EPYC).", "Together these used 70 vCPU-minutes."]}}